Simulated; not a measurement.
{"formula": "Sc6PtBi2", "space_group": "P-62m", "property": "electric field gradients and quadrupole couplings", "method": {"name": "r²SCAN", "program": "dft", "known_error": "These runs use the DFT code's usual PAW data, as the ground state did."}, "notes": ["Spin–orbit coupling is left out, which can move the gradients at and beside Pt and Bi. In our tests it moved some heavy elements' by next to nothing, and Bi's in Bi₂Se₃ by over half.", "We haven't compared a gradient at Pt with measurement, so the known error doesn't cover it.", "The gradients are those of the magnetic state, whose order, uneven filling of the orbitals or slight distortion can give a site a gradient or an asymmetry that the structure's symmetry forbids. Where it makes a site's atoms differ, the largest is given. An NQR line leaves out the hyperfine field of that order, which would split it.", "The remaining notes are on the crystal's structure and ground state.", "r²SCAN can give a metal moments that are too large, or that the real one lacks, and can choose the wrong order."], "caution": "Some of these results are doubtful; see the notes after them.", "values": {"sites": {"Sc1": {"Vzz_1e21_V_per_m2": -2.42, "asymmetry": 0.49, "isotope": "45Sc", "quadrupole_coupling_size_MHz": 12.9, "highest_NQR_line_MHz": 2.69}, "Sc2": {"Vzz_1e21_V_per_m2": 2.27, "asymmetry": 0.49, "isotope": "45Sc", "quadrupole_coupling_size_MHz": 12.1, "highest_NQR_line_MHz": 2.53}, "Pt": {"Vzz_1e21_V_per_m2": 22.9, "asymmetry": 0.0}, "Bi": {"Vzz_1e21_V_per_m2": -1.26, "asymmetry": 0.0, "Vzz_axis": "along c", "isotope": "209Bi", "quadrupole_coupling_size_MHz": 12.9, "highest_NQR_line_MHz": 2.14}}}, "structure": {"cell": {"a": 7.825, "c": 3.982}, "sites": [["Sc", "3f", 0.3911, 0, 0], ["Sc", "3g", 0.7619, 0, 0.5], ["Pt", "1a", 0, 0, 0], ["Bi", "2d", "1/3", "2/3", 0.5]], "relaxed_in": "r²SCAN", "starting_structure": "a calculated one from the Alexandria database"}, "ground_state": {"method": "r²SCAN", "program": "dft", "energy_above_hull_meV_per_atom": 14, "magnetic_order": "ferromagnetic"}, "notes_on_the_results": {"notes": ["The gradients are for atoms at rest. Vzz is the tensor's principal value of largest size. A coupling is the size of eQVzz/h, for the isotope's tabulated quadrupole moment Q (Stone, IAEA, INDC(NDS)-0833, 2021, and for Bi arXiv:2503.19488). A site's number counts its element's sites in the structure's order.", "By Löwdin's projections in the DFT code, Bi's p orbital along the axis of Vzz holds 1.36 electrons, and the two across it 1.38 each on average. These counts move charge from anions to cations, so they compare only between sites with like neighbours, and to about 0.03 electron. In our tests an imbalance of under 0.2 electron followed the gradient poorly.", "The gradient at Pt is what is left of large parts that cancel.", "At Sc1, Sc2 and Pt, a coarser mesh of k-points may change the gradient by up to a quarter, or by 0.04 × 10²¹ V/m² where it is small."]}, "run_times": {"this_property": ["r²SCAN single point with electric field gradients (9 atoms, 2,541 k-points, spin-polarised): 3.5 min on 16 vCPUs (Intel Xeon).", "r²SCAN single point with electric field gradients on a coarser k-mesh as a check (9 atoms, 1,024 k-points, spin-polarised): 5.0 min on 4 vCPUs (Intel Xeon).", "r²SCAN single point (9 atoms, 624 k-points, spin-polarised): 54 s on 16 vCPUs (AMD EPYC).", "Together these used 90 vCPU-minutes."]}}